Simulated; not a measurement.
{"subject": "Diffusion of one Ti adatom on fcc Co(100)", "series": ["Adatoms on fcc Co(100), in which the adatom changes", "Ti adatoms on metals' fcc (100) faces, in which the substrate's metal changes"], "substrate": "The cell has Co₈₀ and one adatom, in 10.06 × 10.06 Å at 90°, and is 22.8 Å high. It was cut from the fcc crystal (a = 3.557 Å in RPBE), with close-packed rows along x, and its lowest 32 atoms are held. In RPBE the slab's moments of over 0.3 μB are all parallel. The clean slab was relaxed in each semilocal method, also from one random shake, which found nothing lower by over 0.02 eV. No other reconstruction was tried, whatever the real face does.", "method": {"RPBE": "Plane-wave PAW in the DFT code, with a cutoff of 420 eV (the middle of a smooth one), 3 × 3 k-points centred on Γ, Gaussian smearing of 0.15 eV extrapolated to zero, and a dipole correction. Spin is collinear, with a free moment. Each site and saddle is converged to 0.03 eV/Å on DFT's own forces, and each saddle's DFT curvature along its path is negative or nearly zero, unless a doubt says otherwise. Forces had an SCF tolerance of 1e-6 eV an atom, which is looser than the default. Each energy had the default, and the program's search for lower electronic states. In a magnetic slab that search keeps the order of the slab's moments.", "r²SCAN+rVV10": "Converged in the same way at its own lattice constant (-1.5%), with a cutoff of 510 eV. Its points began at RPBE's, and it had no search of its own for other sites or paths.", "search": "The learned potential PET-OMat-S v1.0.0, corrected to this case's 14 RPBE points, proposed the structures. From 5 unlike places it found 1 site and traced 1 path between sites, and 2 exchanges with one surface atom, of which DFT followed the lowest if it came within about 0.6 eV of the hops. Every energy here is DFT's, but which sites a saddle joins, and the stability of each point in other directions, rest on that corrected potential. An exchange that DFT didn't follow can still end far below the adatom's lowest site.", "left_out": "The energies have no zero-point or thermal part, and no spin–orbit coupling. The cell is neutral, and the surface has no defects but those named."}, "known_errors": ["Against 87 measured barriers on flat faces, mostly of metals, r²SCAN+rVV10's median error is 26% (0.08 eV), more often too high than too low, which misses our mark of 20%. Between cases that share an adatom or a substrate and differ by over 0.1 eV, it has the right order in 169 of 186 pairs, with a mean error of 47% of the mean difference. The measurements have errors too, and those of different laboratories sometimes differ severalfold. On the 67 that all three have, the median errors are 25% in r²SCAN+rVV10, 26% in PBEsol and 19% in RPBE.", "Against 26 measured adsorption energies of metal atoms, nearly all on metals, r²SCAN+rVV10's median error is 26% (0.53 eV; always guessing the measured median gives 15%), and it binds too strongly in 21. That misses our mark of 10%.", "A harder search from other starts, begun on another potential, was made for 24 random cases of this sort. It changed none of 31 barriers by over 0.03 eV, and 2 more had a value in only one of the searches. Rearranged structures are only met by chance, and it met one over 0.1 eV below the usual search's lowest in 1 of those cases. In one its lowest site was 1.6 eV (20%) higher.", "In 15 random cases on flat metals, two more layers with a finer k-mesh and more vacuum changed barriers by a mean of 0.01 eV (2% of their mean size) and at most 0.03 eV, and adsorption energies by a mean of 0.04 eV (1% or less of their mean size) and at most 0.14 eV. In 1 case the larger cell gave no barrier. In one more the two cells' lowest sites were unlike structures, 2.8 eV apart.", "In 11 random cases on flat metals, a wider cell changed barriers by a mean of 0.01 eV (3% of their mean size) and at most 0.07 eV, and adsorption energies by a mean of 0.04 eV (1% of their mean size) and at most 0.11 eV. In one more the two cells' lowest sites were unlike structures, 1.1 eV apart."], "meanings": "An adsorption energy is from the clean slab and the free atom, and is negative where the atom binds. A barrier for hopping is the highest saddle on the lowest route that was found from the adatom's lowest site to a copy of it, less that site's energy. A structure counts as rearranged, and not as a site, if an atom of the slab has left its place, or if the adatom lies over 2 Å below where it would touch the slab from above (by covalent radii).", "energies_eV": {"barrier for hopping, in the easiest direction": {"RPBE": 0.37, "r²SCAN+rVV10": 0.275}, "adsorption energy": {"RPBE": -4.865, "r²SCAN+rVV10": -4.445}}, "rates_per_second": {"about": "At 25, 100, 250 and 400 °C, for crossing one copy of that saddle from the site that its barrier counts from, by transition-state theory with no tunnelling or recrossing. Every method takes RPBE's prefactors, which treat the adatom alone, on a held slab, as a quantum harmonic oscillator. The prefactors haven't been checked against measurements, and an error of 0.1 eV in a barrier changes a rate 49-fold at 25 °C and 5.6-fold at 400 °C.", "hopping, in the easiest direction": {"prefactor": "2.4e12, 2.4e12, 2.4e12, 2.4e12 (from vibrations of 2.7, 2.7 and 6.5 THz at the site, and 3.0 and 6.8 THz across the saddle)", "RPBE": "1.3e6, 2.4e7, 6.6e8, 4.1e9", "r²SCAN+rVV10": "5.4e7, 4.7e8, 5.4e9, 2.1e10"}}, "routes_in_RPBE": {"barrier for hopping, in the easiest direction": "Routes of this height span the whole plane. On the corrected potential one of them has 1 move, of 2.5 Å, and advances by (0.0, -2.5) Å."}, "sites_and_saddles_in_RPBE": {"lowest site": {"place": "a fourfold hollow", "nearest_neighbours_A": "1 Co at 2.38, 3 Co at 2.39", "height_over_the_clean_slab's_outermost_atom_A": 1.58, "most_displaced_atom_of_the_slab": "Co, by 0.04 Å", "adatom's_Bader_charge_e": 0.92, "adatom's_Hirshfeld_moment_muB_along_the_top_layer's": -1.28, "change_in_the_work_function_eV": -0.68, "atoms_around_the_adatom_A": "Ti 0.00 0.00 0.00; Co 1.26 1.26 -1.58; Co -1.27 1.26 -1.58; Co 1.26 -1.27 -1.58; Co -1.27 -1.27 -1.58; Co 0.00 -0.01 -3.29; Co 0.00 2.51 -3.31; Co 2.52 -0.01 -3.31; Co -2.52 -0.01 -3.31; Co 0.00 -2.53 -3.31"}, "saddle of the hop": {"energy_over_the_lowest_site_eV": 0.37, "place": "a bridge", "nearest_neighbours_A": "2 Co at 2.15", "height_over_the_clean_slab's_outermost_atom_A": 1.63, "most_displaced_atom_of_the_slab": "Co, by 0.10 Å", "adatom's_Bader_charge_e": 0.91, "adatom's_Hirshfeld_moment_muB_along_the_top_layer's": -1.17, "change_in_the_work_function_eV": -0.69, "adatom's_rough_share_of_the_motion_along_the_path": 0.94, "atoms_around_the_adatom_A": "Ti 0.00 0.00 0.00; Co -1.29 0.00 -1.72; Co 1.29 0.00 -1.72; Co -1.24 -2.47 -1.59; Co 1.24 -2.47 -1.59; Co -1.24 2.47 -1.59; Co 1.24 2.47 -1.59; Co 0.00 1.29 -3.38; Co 0.00 -1.29 -3.38; Co -3.74 0.00 -1.63; Co 3.75 0.00 -1.63"}}, "clean_surface": {"work_function_eV": {"RPBE": 4.36, "r²SCAN+rVV10": 4.43}, "top_layer's_d_band_centre_from_the_Fermi_level_eV": {"RPBE": {"Co": -1.45}}, "largest_Hirshfeld_moment_of_an_atom_muB": {"RPBE": 1.9, "r²SCAN+rVV10": 1.97}}, "free_atom": {"moment_muB": {"RPBE": 3.7, "r²SCAN+rVV10": 4.0}, "note": "Each is that method's lowest state, while the real atom has 2 unpaired electrons (by ASE's table)."}, "run_times": ["r²SCAN+rVV10 relaxation of a bulk metal in the DFT code (1 atoms): 13 s on 8 vCPUs (AMD EPYC).", "r²SCAN+rVV10 relaxation of a clean slab (80 atoms): 447 s on 16 vCPUs (AMD EPYC).", "RPBE relaxation of a bulk metal in the DFT code (1 atoms): 6 s on 8 vCPUs (AMD EPYC).", "RPBE relaxation of a clean slab, 2 runs (80 atoms): 51 to 376 s each on 16 vCPUs (AMD EPYC, Intel Xeon).", "search for sites and paths on the learned potential PET-OMat-S v1.0.0 (81 atoms): 174 s on 8 vCPUs (AMD EPYC).", "RPBE single points that steer the search in the DFT code, 4 runs (81 atoms): 22 to 33 s each on one H100.", "search for sites and paths on the learned potential PET-OMat-S v1.0.0, corrected to the DFT points so far, 2 runs (81 atoms): 145 to 207 s each on 8 vCPUs (AMD EPYC, Intel Xeon).", "RPBE points that settle a minimum, and its search for lower states, in the DFT code (81 atoms): 42 s on one H100.", "RPBE points that settle a saddle, and its search for lower states, in the DFT code (81 atoms): 46 s on one H100.", "RPBE single point of a clean slab, with the search for lower states, in the DFT code (80 atoms): 361 s on 16 vCPUs (AMD EPYC).", "RPBE states of a free atom in the DFT code (1 atoms): 65 s on 8 vCPUs (AMD EPYC).", "RPBE single points for the adatom's vibrations in the DFT code, 2 runs (81 atoms): 34 to 43 s each on one H100.", "r²SCAN+rVV10 single point of a clean slab, with the search for lower states, in the DFT code (80 atoms): 563 s on 16 vCPUs (Intel Xeon).", "r²SCAN+rVV10 states of a free atom in the DFT code (1 atoms): 75 s on 8 vCPUs (AMD EPYC).", "r²SCAN+rVV10 points that settle a minimum, and its search for lower states, in the DFT code (81 atoms): 97 s on one H100.", "r²SCAN+rVV10 points that settle a saddle, and its search for lower states, in the DFT code (81 atoms): 67 s on one H100."]}